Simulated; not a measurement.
{"property": "binding of a point defect to a dislocation", "host": "Ge", "host_structure": "diamond-cubic", "dislocation": "30° Shockley partial", "burgers_vector": "1/6⟨112⟩, 2.32 Å long", "line": "⟨110⟩", "glide_plane": "{111}", "form": "glide set, with its core atoms paired along the line", "defect": "Co in place of Ge", "series": ["Substitutes for Ge, and its vacancy, at the 30° Shockley partial in Ge, by defect", "Co in place of Ge at the dislocations of Ge, by dislocation", "Substitutional Co at the 30° Shockley partial in diamond-cubic elements, by host"], "definition": "The defect's energy in the perfect crystal less that at its best place found at the core, each over the same cell without it, so that a positive value means attraction. The defect is defined by the atoms added and removed, and may take any shape. The main value has the Fermi level at the middle of each method's own gap, and on each side the charge that HSE06 makes stable there, among those found. The cores' own bands keep their filling.", "cell": "A periodic cell of 576 atoms, 16.1 Å long along the line, has two straight dislocations of opposite sign, joined by a ribbon of intrinsic stacking fault. Each lies 19 Å from the nearest other, and the cell was strained to cancel its mean stress, except along the line. One dislocation takes the defect.", "method": "Plane-wave PAW DFT in our DFT code, at 0 K, with no vibrations or spin–orbit coupling. Every run has a cutoff of 330 eV (the middle of its fade, and below the program's default for many elements), with our DFT code's larger frozen core for Ge, and Gaussian smearing of 0.01 eV. r²SCAN relaxed the structures, at its own lattice. The values in HSE06 and a dielectric-dependent r²SCAN hybrid (5.6% exact exchange, which is 1/ε∞ in r²SCAN) are single points on those. Each supercell's energy follows our DFT code's search for lower electronic states, magnetic ones included. The reference is a perfect supercell of 576 atoms with the same length along the line. Forces are under 0.02 eV/Å, at the k-point (¼, ¼, ¼). Charged cells have Kumagai and Oba's correction, with r²SCAN's static permittivity (a mean of 17.7), and the two cells are aligned by the potential at the atoms farthest from the cores. A charge counts only where our own test finds its carriers bound to the defect, and not spread through the cell or along a core. A carrier that only a hybrid's own relaxation would trap is missed.", "search": "At the core the learned potential PET-OMat made 79 relaxations, from unlike sites and from random leaps. At each charge of the main search another learned potential relaxed 59 starts. DFT relaxed 21 structures: the lowest of those and some sites picked for their strain or bonding, and at other charges its own lowest and some with a bond opened, and some for their likeness to the crystal's best. The perfect crystal was searched likewise, with 6 in DFT.", "known_errors": "This kind of calculation missed its small check against measurements. In Si, r²SCAN binds neutral O 44% and neutral B 90% more strongly than measured, and neutral Au 53% more weakly, though measurements average over sites. A weaker check of sites, mostly against images of nitride alloys, passed with 9 of 10: in eight cases in GaN, AlN and diamond (four from one experiment) r²SCAN puts the solute on the observed side of the core, as its size alone would, and in GaN it picks the dislocation that gathers more Al, but not the one that gathers more Mg. Binding energies in other hosts, and the charge levels, are unchecked. In 15 repeats, a cell with 1.8 times the atoms changed r²SCAN's binding by 0.025 eV (3%) on average, and by up to 0.08 eV (20%) for a charged dopant in GaAs. In 5, a longer line changed it by 0.016 eV (1%) on average. In 29 random cases, two searches from different seeds, one twice as wide and neither with exchanges of atoms, gave main values within 0.05 eV in 25. For a vacancy and an interstitial in SiC they differed by 0.6 and 0.7 eV (19 and 66%). In 6 cases the energy at some charge differed by over 0.1 eV, so the other charges and the levels are less sure. On 67 bindings in 14 semiconductors, r²SCAN in VASP differed by 0.024 eV (2%) on average, and at most by 0.18 eV (43%), for Cu in InP. That leaves out five in which VASP ended in another spin state, and those in which it gave no value. In 58 tests of r²SCAN, PBEsol and RPBE on small cells, these settings gave forces within 0.5% of those at 600 eV with the default cores.", "doubts": ["Some of these results are doubtful; see the notes after them."], "charge": {"at_the_core": -1, "in_the_perfect_crystal": -2}, "binding_energy_eV": {"r²SCAN": 0.66, "HSE06": 0.68, "dielectric-dependent r²SCAN hybrid": 0.66}, "agreement": "All find attraction. They span 0.02 eV, or 3% of their mean size.", "by_charge": {"+1": {"r²SCAN at the core": "leaves holes in a band", "r²SCAN in the perfect crystal": "leaves holes in a band"}, "0": {"r²SCAN at the core": "4 Ge at 2.29–2.31 Å, 1.0 μB, and metastable, as freeing carriers to a band gains 0.31 eV", "r²SCAN in the perfect crystal": "4 Ge at 2.31–2.32 Å, 1.0 μB"}, "−1": {"r²SCAN at the core": "4 Ge at 2.36–2.37 Å, 2.0 μB", "r²SCAN in the perfect crystal": "4 Ge at 2.32 Å, 2.0 μB", "binding_eV": {"r²SCAN": 0.6, "HSE06": 0.81}}, "−2": {"r²SCAN at the core": "4 Ge at 2.29–2.34 Å, 1.0 μB, and metastable, as freeing carriers to a band gains 0.10 eV", "r²SCAN in the perfect crystal": "4 Ge at 2.32 Å, 3.0 μB"}}, "charge_levels": {"about": "Transitions between the charges that count, in eV above the perfect crystal's valence edge, so with no shallow, hydrogen-like ones. HSE06 has only the charges that r²SCAN makes stable, or nearly so, in or near its gap, at the core or in the crystal. The core's are given only within the window in which the clean core stays neutral, as judged by the clean array's bands and by opening a bond to trap two carriers.", "r²SCAN": {"crystal's_gap": 0.34, "in_the_perfect_crystal": {"0/−1": 0.12, "−1/−2": 0.24}, "window": [0.09, 0.23], "at_the_core": "none found", "binding_eV_with_the_Fermi_level_at_the_window's_ends": [0.57, 0.6]}, "HSE06": {"crystal's_gap": 0.77, "in_the_perfect_crystal": {"0/−1": 0.11, "−1/−2": 0.25}, "window": [0.11, 0.61], "at_the_core": "none found", "binding_eV_with_the_Fermi_level_at_the_window's_ends": [0.81, 0.45]}}, "by_place": {"about": "r²SCAN's binding at each unlike place that it relaxed, with the charge 0 there and in the perfect crystal. It leaves out 6 where the defect didn't hold that charge or the other dislocation changed, which may be lower.", "columns": ["x from the core's middle (Å)", "y", "the clean site's volume (% over the crystal's)", "nearest atoms", "binding (eV)"], "rows": [[-1.1, 4.1, -4.8, "4 Ge at 2.29–2.31 Å", 0.17], [11.2, -9.1, 0.1, "4 Ge at 2.31–2.33 Å", 0.05, "between the dislocations"]]}, "structures_in_r²SCAN": {"about": "Of the main states. Atoms are given in Å from the guest, with z along the line, and at the core y normal to {111}. The crystal's nearest neighbours are 2.46 Å apart. A Löwdin charge depends on its basis, and suits only a comparison of the two places.", "clean_core": {"period_ang": 8.03, "in_8.03_ang_of_line": {"rings_of_3_4_5_or_7_atoms": {"5": 3}, "atoms_without_their_four_usual_neighbours": {}}, "shortest_and_longest_bonds_ang": {"Ge–Ge": [2.41, 2.57]}, "least_and_greatest_bond_angle_deg": [90, 126]}, "at_the_core": {"ang_from_the_core's_middle": 2.1, "side": "level with its middle", "clean_site's_Voronoi_volume_percent_over_the_crystal's": 8.5, "clean_site's_neighbours": {"Ge": 4}, "electron's_potential_energy_at_the_clean_site_over_the_far_atoms'_eV": -0.02, "nearest_atoms": "4 Ge at 2.36–2.37 Å", "ang_off_its_site": 0.05, "host_atoms_that_moved_over_0.3_bonds": 0, "Lowdin_charge_e": 0.71, "moment_added_to_the_cell_muB": 2.0, "guest's_Hirshfeld_moment_muB": 1.73, "charge_correction_eV": 0.04, "atoms": ["Co 0.00 0.00 0.00", "Ge 1.17 0.68 -1.93", "Ge 1.24 0.87 1.81", "Ge -1.90 0.90 1.08", "Ge -0.28 -2.26 -0.66", "Ge 0.92 -3.21 1.36", "Ge -1.97 3.28 0.35", "Ge 0.19 -0.01 3.86", "Ge 3.52 -0.02 1.74", "Ge 1.39 3.19 -1.93", "Ge 0.23 -0.05 -4.13", "Ge 3.49 -0.04 -2.23", "Ge 0.31 4.13 0.10", "Ge -4.12 0.00 0.65", "Ge 1.44 3.31 2.09", "Ge -0.19 -2.44 3.43", "Ge -2.59 -3.22 -0.97", "Ge -1.97 1.02 3.62", "Ge 0.93 -3.32 -2.54", "Ge 3.30 -2.48 1.52"]}, "in_the_perfect_crystal": {"nearest_atoms": "4 Ge at 2.32 Å", "ang_off_its_site": 0.0, "host_atoms_that_moved_over_0.3_bonds": 0, "Lowdin_charge_e": 0.74, "moment_added_to_the_cell_muB": 3.0, "guest's_Hirshfeld_moment_muB": 1.98, "charge_correction_eV": 0.16, "atoms": ["Co 0.00 0.00 0.00", "Ge 1.09 -0.77 1.89", "Ge 1.09 -0.77 -1.89", "Ge 0.00 2.32 0.00", "Ge -2.19 -0.77 0.00", "Ge 0.03 -0.02 -3.98", "Ge 0.03 -0.02 3.98", "Ge 2.27 3.27 0.00", "Ge -3.46 -0.02 -1.97", "Ge -1.13 3.27 -1.97", "Ge -1.13 3.27 1.97", "Ge -2.33 -3.23 0.00", "Ge -3.46 -0.02 1.97", "Ge 3.43 -0.02 2.02", "Ge 3.43 -0.02 -2.02", "Ge 1.17 -3.23 -2.02", "Ge 1.17 -3.23 2.02"]}}, "notes_on_the_results": {"doubts": ["Our DFT code warned of gap_may_close in HSE06 and the dielectric-dependent r²SCAN hybrid."]}, "run_times": ["r²SCAN relaxation of the host alone in the dipole's cell, with a search for lower electronic states, in our DFT code (576 atoms): 397 s on 32 vCPUs (AMD EPYC).", "a search of a defect's sites and shapes, with the learned potential PET-OMat, 2 runs (576 atoms): 156 to 193 s each on 16 vCPUs (AMD EPYC, Intel Xeon).", "r²SCAN relaxation of the defect in the dipole's cell, with a search for lower electronic states, in our DFT code, 12 runs (576 atoms): 1,038 to 2,724 s each on 32 vCPUs (AMD EPYC, Intel Xeon).", "relaxations with a learned potential, and not DFT, 8 runs (576 atoms): 5 to 12 s each on one shared H100.", "r²SCAN relaxation of the defect in the dipole's cell, with a search for lower electronic states, in our DFT code, 9 runs (576 atoms): 53 to 98 s each on one H100.", "HSE06 single point of the defect in the dipole's cell, with a search for lower electronic states, in our DFT code, 3 runs (576 atoms): 88 to 228 s each on one H100.", "HSE06 single point of the host alone in the dipole's cell, with a search for lower electronic states, in our DFT code (576 atoms): 48 s on one H200.", "r²SCAN relaxation of carriers that the clean core traps, in the dipole's cell, with a search for lower electronic states, in our DFT code, 2 runs (576 atoms): 408 to 462 s each on 32 vCPUs (AMD EPYC).", "dielectric-dependent r²SCAN hybrid single point of the defect in the dipole's cell, with a search for lower electronic states, in our DFT code (576 atoms): 221 s on one H100.", "dielectric-dependent r²SCAN hybrid single point of the host alone in the dipole's cell, with a search for lower electronic states, in our DFT code (576 atoms): 66 s on one H200.", "r²SCAN relaxation of the host alone in the perfect supercell, with a search for lower electronic states, in our DFT code (576 atoms): 359 s on 32 vCPUs (AMD EPYC).", "r²SCAN relaxation of the defect in the perfect supercell, with a search for lower electronic states, in our DFT code, 6 runs (576 atoms): 711 to 2,166 s each on 32 vCPUs (AMD EPYC).", "HSE06 single point of the defect in the perfect supercell, with a search for lower electronic states, in our DFT code, 3 runs (576 atoms): 65 to 76 s each on one H200.", "HSE06 single point of the host alone in the perfect supercell, with a search for lower electronic states, in our DFT code (576 atoms): 46 s on one H200.", "dielectric-dependent r²SCAN hybrid single point of the defect in the perfect supercell, with a search for lower electronic states, in our DFT code (576 atoms): 87 s on one H200.", "dielectric-dependent r²SCAN hybrid single point of the host alone in the perfect supercell, with a search for lower electronic states, in our DFT code (576 atoms): 62 s on one H200."]}